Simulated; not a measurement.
{"property": "capture of carriers at a defect's level", "host": "silicon", "formula": "Si", "space_group": "Fd-3m", "defect": "B on a site of Si next to a vacancy of Si", "symbol": "B_Si–v_Si", "level": "(+1/0)", "series": ["Capture at the levels of B_Si–v_Si in silicon", "Capture at the (+1/0) level of B_Si in silicon, alone and with a neighbouring defect", "Capture at the (+1/0) level of v_Si in silicon, alone and with a neighbouring defect"], "method": "Every value is calculated by DFT, and not measured, in our plane-wave PAW DFT code. Each is under its method's name: the screened hybrid HSE06; DD-r²SCAN, which is r²SCAN with a share of 1/ε∞ = 0.089 of unscreened exact exchange; the middle-range hybrid HISS; or plain r²SCAN, whose gap is too narrow. The cell has 216 sites, on r²SCAN's lattice, with a shifted 2×2×2 k-mesh and smooth cutoffs centred on 300 eV (HSE06, DD-r²SCAN, HISS and r²SCAN). Each charge's start came from a search of many sites, shapes and spins in r²SCAN and HSE06, on an earlier build. HSE06 relaxed those starts. To find two states that a downhill path joins, one charge's structure is then given the other charge and relaxed. Each method relaxed both states at those spins, and followed each along the line through the minima, with closed shells kept unpolarised. Lower electronic states were searched for at both minima's structures, and not at the other points. The points take a looser SCF tolerance than the default, which moved a test's energy by under 0.2 meV. Where the carrier leaves its orbital on the defect, the difference of the two curves is extended as a straight line. Levels have Kumagai and Oba's correction (Phys. Rev. B 89, 195205), and count from that method's own band edges. Cross-sections follow Alkauskas, Yan and Van de Walle (Phys. Rev. B 90, 075202), on each method's anharmonic curves. All take HSE06's electron–phonon coupling with the bands within 26 meV of the edge, uncorrected for the cell's charge, and a point charge's Sommerfeld factor at HSE06's harmonic mean mass. That analysis is by our own code. There is no spin–orbit coupling, dispersion term, vibrational entropy or narrowing of the gap by vibrations.", "lab_check": {"result": "This kind missed most of the marks that were set before it was compared with measurements. Only its levels passed. The figures are HSE06's, mostly for Si, Ge and GaN, and no gate oxide or silicon nitride was checked.", "levels": "Passed in HSE06 and DD-r²SCAN, and missed in the other two. 55 of 57 were found, and missed by 0.13 eV on average (10% of the gap), and by up to 0.67. DD-r²SCAN's missed by 0.13, HISS's by 0.18 and r²SCAN's by 0.28. Differences within a host missed by 0.14 eV, which is 90% of their mean size, though those over 0.2 eV had the right sign in 93% of pairs. The only three in oxides (Ga₂O₃ and ZnO) were all about 0.4 eV too shallow (34 to 71% of their depth). HSE06's gaps of GaN and AlN are 8% too narrow, and the other hybrids' 5 to 16% too wide. Oxides' gaps may be further off.", "relaxation_energies": "Missed. 20 were too large by 0.17 eV on average (53% of the measured mean), as an offset and not a factor, and the other hybrids' were larger still. In GaN about 0.07 eV of that comes from how the measured ones are defined. Changes within a host were good to 28%, and those over 0.1 eV had the right sign in 96% of pairs. Ten phonon energies were 37% too low, largely as they leave out the ions beyond the cell.", "light": "Missed. All 16 energies were too low, by 0.45 eV on average (17%; DD-r²SCAN's missed by 12% and HISS's by 11%) and by up to 1.3 in ZnO, though changes over 0.2 eV within a host all had the right sign. Ten widths in GaN were within 11% on average, but their order was unreliable.", "cross_sections": "Missed badly. 30 of 44 got a value. The 16 that release under three times their relaxation energy were off by a median factor of 10, and by up to 10⁵. The other 14 were off by a median factor of about 6,000, and by up to 10¹⁰ or more, nearly all too low, as were all 7 at attractive centres.", "barriers": "Missed. The cross-sections' own had a value for only 11, which missed by 0.02 eV on average, or as much as their size. Of the 16 classical barriers on the curves, 8 were under 0.1 eV, and the rest were 0.12 to 2.3 eV. So a high barrier or a small cross-section here doesn't show that the real capture is slow."}, "known_error": "A random sample, of 69 levels of 25 defects, was repeated in HSE06 in a cell about twice as large, at one k-point. In gaps over 2 eV the levels moved by 0.3% of the gap on average, the relaxation energies by 1.5% of their mean and the barriers by 5% of theirs. In narrower gaps those were 1.3%, 7% and 27%, the last mostly in a few cases. Cross-sections typically moved under twofold, but at worst by over 10⁵ (in Ge). By the later, fuller set of those repeats, about one in nine distances between the minima, and one in seven Huang–Rhys factors, moved by 10% or more. Searching 26 crossings in all coordinates changed their barriers by about 20% of their mean, and lowered 5 by over 0.1 eV. In a small cell, VASP's HSE06 repeated 172 sums of the two relaxation energies to 0.3% of their mean in the wider gaps, and to 0.5% in the narrower. In one more it ended in another electronic state, and was 55% higher. A barrier that rests on an extended curve is rough. Searching 61 defects again, with three times the random moves, found a lower state at 7 of their 183 stable charges (4%).", "definitions": "Q is the mass-weighted distance along the straight line from the higher charge's minimum (x = 0) to the lower's (x = 1). A charge's relaxation energy is its energy at the other's structure above its own minimum. Its phonon energy is from the cell's curvature along Q about that minimum, and its Huang–Rhys factor counts the phonons in its relaxation. A barrier on the curves is the least classical energy at which the two states meet, with the carrier at its band's edge. Tunnelling or a crossing off the line can make a real activation energy far lower, and a repulsive centre's field adds to it. Marcus's is (released − λ)²/4λ, for the mean relaxation energy λ, where the two are within twofold. A capture is inverted if it releases more than the final charge's relaxation energy. Light's energies are vertical ones, between the level and that band's edge. They're given where they lie in the gap and both charges keep the carrier on the defect, and don't show that it glows. A width is at half height, for a Gaussian. It takes one vibration along the line for all those in the cell, and so is narrower than they would give wherever soft and stiff ones both take part. A cross-section is for direct capture by many phonons alone, into one final structure, and is the coefficient over √(3kT/m), with the density-of-states mass. It leaves out capture through excited or hydrogen-like states, other vibrations, Auger capture and light, so a real one can be far larger. The carrier is taken to be in its band, though many oxides trap holes by themselves. A host's atom between the sites, with an empty site beside it, has sometimes just swung aside by about 1 Å, with its bonds whole. A small v is a vacancy.", "notes_with_values_in_HSE06_unless_they_name_another_method": ["Some of these results are doubtful; see the notes after them."], "band_gap_eV": {"HSE06": 1.14, "DD-r²SCAN": 1.15, "HISS": 1.42, "r²SCAN": 0.77}, "level_above_valence_band_eV": {"HSE06": 0.24, "DD-r²SCAN": 0.21, "HISS": 0.37, "r²SCAN": 0.08}, "distance_between_the_minima_u½Å": {"HSE06": 3.65, "DD-r²SCAN": 3.3, "HISS": 3.72, "r²SCAN": 3.04}, "longest_move_of_an_atom_Å": {"HSE06": 0.36, "DD-r²SCAN": 0.33, "HISS": 0.38, "r²SCAN": 0.3}, "states": [{"charge": 1, "net_spin_μB": 0, "structure_in_HSE06": "One B lies 0.56 Å from a 4-fold site of Si, with 3 Si at 2.04 Å. A 4-fold site of Si is empty, 2.91 Å from the B.", "relaxation_energy_eV": {"HSE06": 0.17, "DD-r²SCAN": 0.16, "HISS": 0.22, "r²SCAN": 0.13}, "phonon_energy_meV": {"HSE06": 13, "DD-r²SCAN": 13, "HISS": 14, "r²SCAN": 13}, "Huang_Rhys_factor": {"HSE06": 13.0, "DD-r²SCAN": 12.0, "HISS": 16.0, "r²SCAN": 9.9}}, {"charge": 0, "net_spin_μB": 1, "structure_in_HSE06": "One B lies 0.56 Å from a 4-fold site of Si, with 3 Si at 2.03 to 2.04 Å. A 4-fold site of Si is empty, 2.92 Å from the B.", "relaxation_energy_eV": {"HSE06": 0.22}, "phonon_energy_meV": {"HSE06": 13, "DD-r²SCAN": 12, "HISS": 13, "r²SCAN": 12}, "Huang_Rhys_factor": {"HSE06": 17.0, "DD-r²SCAN": 11.0, "HISS": 7.6, "r²SCAN": 12.0}}], "electron_capture": {"reaction": "B_Si–v_Si(+1) + e⁻ → B_Si–v_Si(0)", "centre": "attractive", "energy_released_eV": {"HSE06": 0.9, "DD-r²SCAN": 0.94, "HISS": 1.05, "r²SCAN": 0.69}, "barrier_rests_on_an_extended_curve_in": "HSE06, DD-r²SCAN, HISS and r²SCAN", "barrier_on_the_curves_eV": {"HSE06": 1.09, "DD-r²SCAN": 1.4, "HISS": 1.32, "r²SCAN": 0.96}, "Marcus's_barrier_eV": {"HSE06": 0.63, "DD-r²SCAN": 1.05, "r²SCAN": 0.58}, "emitted_light_eV": {"HSE06": 0.68, "DD-r²SCAN": 0.8, "HISS": 0.95, "r²SCAN": 0.55}, "its_width_at_0_K_eV": {"HSE06": 0.11}, "absorbed_light_that_frees_the_carrier_eV": {"HSE06": 1.07, "DD-r²SCAN": 1.09, "HISS": 1.27}, "doubts_on_the_cross_section": "In HSE06 the capture releases over three times its relaxation energy, where one vibration gives far too little, and other routes usually take over. An attractive centre often captures much faster through its hydrogen-like states.", "direct_multiphonon_cross_section_at_300_K_cm²": {"HSE06": "under 1e-24", "DD-r²SCAN": "under 1e-24", "HISS": "under 1e-24", "r²SCAN": 2.7e-24}, "in_HSE06": {"coupling_eV_per_u½Å": 0.0072, "coupling_taken_at": "B_Si–v_Si(0)", "Sommerfeld_factor_at_300_K": 7.4}}, "hole_capture": {"reaction": "B_Si–v_Si(0) + h⁺ → B_Si–v_Si(+1)", "centre": "neutral", "energy_released_eV": {"HSE06": 0.24, "DD-r²SCAN": 0.21, "HISS": 0.37, "r²SCAN": 0.08}, "barrier_on_the_curves_eV": {"HSE06": 0.02, "DD-r²SCAN": 0.01, "HISS": 0.12, "r²SCAN": 0.01}, "Marcus's_barrier_eV": {"HSE06": 0.0, "DD-r²SCAN": 0.01, "r²SCAN": 0.0}, "emitted_light_eV": {"HSE06": 0.07, "DD-r²SCAN": 0.05, "HISS": 0.15}, "its_width_at_0_K_eV": {"HISS": 0.09}, "absorbed_light_that_frees_the_carrier_eV": {"HSE06": 0.46, "DD-r²SCAN": 0.35, "HISS": 0.47, "r²SCAN": 0.22}, "no_cross_section": "No usable electron–phonon coupling was obtained."}, "agreement_between_methods": {"the_level_lies": {"in the gap's lower half": "HSE06, DD-r²SCAN, HISS and r²SCAN"}, "the_lower_barrier_on_the_curves_is": {"the hole's": "HSE06, DD-r²SCAN, HISS and r²SCAN"}, "the_electron's_capture_is": {"inverted": "HSE06, DD-r²SCAN, HISS and r²SCAN"}, "the_hole's_capture_is": {"inverted": "HSE06, DD-r²SCAN and HISS", "not inverted": "r²SCAN"}, "range_of_λ_among_the_hybrids_as_percent_of_its_mean": 29}, "atoms_in_HSE06": {"orbital_that_takes_the_carrier": "By Löwdin's projections at x = 0.5 and one k-point, which can make like atoms differ, it has 42% on Si5 (mostly p) and 9% on Si4 (mostly p), and 15% on the half of the atoms that is furthest from the defect.", "bonds_and_near_distances_that_change_most_Å_from_+1_to_0": ["Si6–Si4 3.726 → 3.006", "Si6–B1 4.328 → 4.159", "Si4–B1 4.328 → 4.159", "Si8–Si6 2.368 → 2.476", "Si7–Si4 2.368 → 2.476", "Si7–Si11 2.395 → 2.433", "Si12–Si8 2.395 → 2.433", "Si13–Si9 2.395 → 2.363", "Si10–Si14 2.395 → 2.363"], "shortest_distances_between_a_vacancy's_neighbours_Å": ["Si–Si 3.73 → 3.01 (3.85 in the perfect crystal)", "Si–Si 3.73 → 3.69 (3.85 in the perfect crystal)", "Si–Si 3.73 → 3.69 (3.85 in the perfect crystal)", "Si–B 4.33 → 4.16 (3.85 in the perfect crystal)", "Si–B 4.33 → 4.16 (3.85 in the perfect crystal)", "Si–B 4.33 → 4.38 (3.85 in the perfect crystal)"], "columns": "atom | place at x = 0, in Å from the defect's middle | move to x = 1, in Å | moments at x = 0 and 1, in μB", "nearest_atoms": ["B1 | 0.84 -0.84 -0.84 | 0.01 -0.01 -0.01 | 0.00 0.00", "Si1 | 1.79 0.68 -1.79 | 0.00 0.01 0.00 | 0.00 0.00", "Si2 | 1.79 -1.79 0.68 | -0.01 -0.01 0.00 | 0.00 0.00", "Si3 | -0.68 -1.79 -1.79 | 0.00 -0.01 0.01 | 0.00 0.00", "Si4 | -2.21 2.21 -0.43 | 0.29 0.00 0.22 | 0.00 0.04", "Si5 | -2.21 -0.43 2.21 | -0.04 -0.11 0.04 | 0.00 0.47", "Si6 | 0.43 2.21 2.21 | -0.22 0.00 -0.29 | 0.00 0.04", "Si7 | -3.51 0.81 -1.83 | 0.14 0.05 0.14 | 0.00 0.00", "Si8 | 1.83 0.81 3.51 | -0.14 0.05 -0.14 | 0.00 0.00", "Si9 | -0.81 -1.83 3.51 | -0.04 -0.06 0.04 | 0.00 0.05", "Si10 | -3.51 -1.83 0.81 | -0.04 -0.06 0.04 | 0.00 0.05", "Si11 | -4.89 2.20 -3.21 | 0.08 -0.02 0.07 | 0.00 0.00", "Si12 | 3.21 2.20 4.89 | -0.07 -0.02 -0.08 | 0.00 0.00", "Si13 | -2.20 -3.21 4.89 | -0.01 -0.04 0.03 | 0.00 0.03", "Si14 | -4.89 -3.21 2.20 | -0.03 -0.04 0.01 | 0.00 0.03"]}, "curves_in_HSE06": {"columns": "x | Q in u½Å | the cell's energy in eV above its own minimum, of B_Si–v_Si(+1) | of B_Si–v_Si(0). Brackets mark a point that the curve leaves out, as one charge's electrons are changing their state there or before it, and a dash one that wasn't obtained.", "points": ["-2.39 | -8.75 | 2.603 | –", "-1.83 | -6.68 | 1.416 | –", "-1.28 | -4.67 | 0.630 | –", "-0.80 | -2.92 | 0.219 | (0.411)", "0.00 | 0.00 | 0.000 | 0.222", "0.25 | 0.91 | 0.015 | 0.131", "0.50 | 1.83 | 0.052 | 0.062", "0.75 | 2.74 | 0.104 | 0.017", "1.00 | 3.65 | 0.170 | 0.000", "1.74 | 6.35 | 0.630 | 0.317", "1.95 | 7.12 | 0.984 | 0.653", "2.23 | 8.13 | 1.847 | 1.501", "2.44 | 8.92 | 3.068 | 2.715"]}, "repeats": {"HSE06_in_64_sites_at_one_k_point": {"note": "An atom ended 0.5 Å from its start.", "level_above_valence_band_eV": 0.03, "distance_u½Å": 2.04, "relaxation_energies_eV": [0.18, 0.19], "barriers_eV": {"electron": "not found, as the level stops moving", "hole": 0.04}, "sum_of_that_cell's_own_two_relaxation_energies_at_those_structures_eV": {"HSE06 in our DFT code": 0.371, "HSE06 in VASP 6.6.1, at 600 eV": 0.375}}}, "host_crystal": {"primitive_cell_Å": ["0.0000 2.7221 -2.7221", "-2.7221 -2.7221 0.0000", "0.0000 2.7221 2.7221"], "supercell_matrix": [[-3, -6, -3], [-3, 0, 3], [-3, 0, -3]], "nearest_image_Å": 16.3, "means_over_directions_in_HSE06": {"optical_permittivity": 11.22, "static_permittivity": 11.2}, "masses_of_one_band_and_valley_in_HSE06": {"electron": {"density_of_states": 0.32, "harmonic_mean": 0.26}, "hole": {"density_of_states": 0.57, "harmonic_mean": 0.22}}}, "notes_on_the_results": {"notes_with_values_in_HSE06_unless_they_name_another_method": ["In DD-r²SCAN, HISS and r²SCAN the carrier changes its orbital on the defect between the minima. The curves keep to one orbital, so barriers beyond that change are less sure."]}, "run_times": ["HSE06 relaxation and search for lower electronic states in our DFT code, 2 runs (215 atoms): 34 to 35 s each on one H200.", "HSE06 relaxation and search for lower electronic states in our DFT code (215 atoms): 32 s on one H100.", "HSE06 in our DFT code: both charges' relaxations, the points of both curves, and the searches for lower electronic states, 2 runs (63 to 215 atoms): 56 to 280 s each on one H200.", "HSE06 relaxation of the perfect supercell, and band edges in the primitive cell, in our DFT code, 2 runs (64 to 216 atoms): 11 to 23 s each on one H200.", "HSE06 electron–phonon couplings with the band edges in our DFT code (215 atoms): 135 s on one H200.", "DD-r²SCAN in our DFT code: both charges' relaxations, the points of both curves, and the searches for lower electronic states (215 atoms): 328 s on one H200.", "DD-r²SCAN relaxation of the perfect supercell, and band edges in the primitive cell, in our DFT code (216 atoms): 19 s on one H200.", "HISS in our DFT code: both charges' relaxations, the points of both curves, and the searches for lower electronic states (215 atoms): 319 s on one H200.", "HISS relaxation of the perfect supercell, and band edges in the primitive cell, in our DFT code (216 atoms): 29 s on one H100.", "r²SCAN in our DFT code: both charges' relaxations, the points of both curves, and the searches for lower electronic states (215 atoms): 1,315 s on 32 vCPUs (AMD EPYC).", "r²SCAN relaxation of the perfect supercell, and band edges in the primitive cell, in our DFT code (216 atoms): 36 s on 32 vCPUs (AMD EPYC)."]}